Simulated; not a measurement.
{"formula": "Y3CTe2", "space_group": "C2/c", "property": "band gap", "method": {"name": "HSE06, without phonons or spin–orbit coupling, but for the values that name the coupling", "program": "dft", "known_error": "In our tests HSE06 closed several narrow gaps, of up to 0.3 eV, and an optical one of 0.75 eV. A zero can also be false where the real crystal has a lower symmetry."}, "notes": ["The calculation keeps the crystal's symmetry, so it could miss a gap that needs orbitals or charges to order, or atoms to pair."], "structure": {"cell": {"a": 13.564, "b": 5.919, "c": 7.743, "beta": 106.55}, "sites": [["Y", "4e", 0, 0.0459, 0.25], ["Y", "8f", 0.1241, 0.4998, 0.5622], ["C", "4e", 0, 0.4654, 0.25], ["Te", "8f", 0.1794, 0.0002, 0.0897]], "relaxed_in": "r²SCAN+rVV10", "starting_structure": "a calculated one from the Alexandria database"}, "values": {"band_gap_eV": 0.0, "band_gap_with_spin_orbit_eV": 0.0}, "ground_state": {"method": "r²SCAN+rVV10", "program": "dft", "energy_above_hull_meV_per_atom": 64, "band_gap_eV": 0.0, "band_gap_with_spin_orbit_eV": 0.0, "magnetic_order": "none"}, "notes_on_the_results": {"notes": ["When HSE06 is made self-consistent with spin–orbit coupling, there is still no gap."]}, "run_times": {"this_property": ["HSE06 single point with band energies (12 atoms, 50 k-points, bands at 7 k-points): 27 s on 16 vCPUs (AMD EPYC).", "r²SCAN+SOC single point with band energies (12 atoms, 96 k-points, with a search for the band edges over many further k-points): 29 s on 16 vCPUs (AMD EPYC).", "HSE06+SOC single point with band energies (12 atoms, 50 k-points, bands at 4 k-points): 3.3 min on 32 vCPUs (AMD EPYC).", "r²SCAN single point (12 atoms, 36 k-points): 8 s on 4 vCPUs (AMD EPYC).", "r²SCAN single point (12 atoms, 300 k-points): 13 s on 16 vCPUs (AMD EPYC).", "r²SCAN single point with band energies (12 atoms, 192 k-points, bands at 206 k-points): 18 s on 16 vCPUs (AMD EPYC).", "Together these used 2.1 vCPU-hours."]}}